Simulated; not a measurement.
{"formula": "MgRhIn4", "space_group": "I4/mcm", "property": "optical response and colour of a metal", "method": {"name": "r²SCAN", "program": "dft", "known_error": "In our tests on 21 metals, its reflectance near 633 nm missed the measured one by 4 percentage points in the median, but by 19 to 28 in copper, TiN and AuAl₂, and in an earlier test by 38 in VN."}, "notes": ["The spectrum is that of independent particles, without local fields or spin–orbit coupling. The free electrons' damping isn't calculated, but taken as 0.1 eV. The transitions between bands are smeared by 0.1 eV, and their lifetimes, which would smooth peaks and dips, are left out.", "A reflectance is a flat surface's at normal incidence, and the colour is that of its mirror reflection in daylight. They and ε are means over polarisations. The film is free-standing and has that mean ε, and the sunlight is AM1.5G. The sphere is far smaller than the wavelength, and a value for a range is a mean over photon energy. The dip is the lowest clear local minimum from 390 to 750 nm, and its place is only rough.", "The lowest plasmon is taken as the first energy at which ε₁ rises through zero with an ε₂ under 2, or under 5 if that zero is sharp. The strongest peak of energy loss can lie far higher. Over 8 eV ε₁ often grazes zero, so the plasmon can be many eV wide, and another zero could have counted. Its energy hasn't been tested against measurement."], "caution": "The crystal's structure or ground state is in some doubt; see the notes after the results.", "structure": {"cell": {"a": 6.907, "c": 10.89}, "sites": [["Mg", "4c", 0, 0, 0], ["Rh", "4a", 0, 0, 0.25], ["In", "16l", 0.1579, 0.6579, 0.1423]], "relaxed_in": "r²SCAN", "starting_structure": "a calculated one, made by putting other elements into a structure from the Materials Project or the Crystallography Open Database and relaxing it with the learned potential PET-OMat"}, "values": {"unscreened_plasma_energy_of_free_electrons_eV": 4.4, "least_unscreened_plasma_energy_over_polarisations_eV": 4.13, "polarisation_of_plasmon_and_onset": "along c", "lowest_plasmon_eV": 12.17, "interband_onset_eV": null, "reflectance_percent": {"450 nm": 57, "550 nm": 58, "633 nm": 56, "650 nm": 56}, "permittivity_at_633_nm": {"ε1": -2.0, "ε2": 21}, "dip_in_reflectance": {"wavelength_nm": 610, "reflectance_percent": 56}, "interband_ε2": {"0.5 eV": 82, "0.75 eV": 59, "1 eV": 36, "1.25 eV": 24, "1.5 eV": 23, "2 eV": 21, "3 eV": 18, "5 eV": 5.3}, "plasmonic_quality_−ε1/ε2_at_633_nm": 0.09, "colour_CIELAB": {"L*": 80, "a*": -1, "b*": 0, "C*": 1}, "sunlight_absorbed_by_an_opaque_piece_percent": 36, "daylight_through_a_10_nm_film_percent": 20, "width_of_hyperbolic_range_eV": 0.0, "absorption_of_a_small_sphere_in_water_um2_per_um3": {"400 to 700 nm": 13, "700 to 1350 nm": 5.2}, "mean_interband_ε2_from_800_to_2500_nm": 42}, "ground_state": {"method": "r²SCAN", "program": "dft", "energy_above_hull_meV_per_atom": 10, "magnetic_order": "none"}, "notes_on_the_results": {"notes": ["The free electrons' plasma energy is 4.40 eV (4.1 across c and 4.9 along c). The plasmon is given for light polarised along c, where the crystal conducts best. With the transitions between bands, the lowest plasmon lies at 12.17 eV, where that polarisation's ε₁ rises through zero and ε₂, with the free electrons' part, is 0.50.", "For light polarised along c, the ε₂ of the transitions between bands is already over 1 at 0.3 eV, the lowest energy that is looked at, so no onset is given. A clear window, in which it stays under 1 just above the plasmon, is looked for only where the plasmon lies under 5 eV.", "At 633 nm, depending on the polarisation, it reflects 54% across c and 61% along c, a contrast of 7 points.", "The absorption of a small sphere of it in water has no strong, clear peak between 0.5 and 5 eV, but rises to 91 μm² per μm³ by 5 eV. The sphere's plasmon needs ε₁ near −3.5 and a small ε₂.", "From 1.98 eV to 2.21 eV, ε₁ is negative for one polarisation and positive for another. But to count as hyperbolic it has to be larger in size than ε₂ in both, and no such range is 0.05 eV wide. Within that stretch it comes nearest at 2.08 eV, where ε is 0.87 + 20i across c and −5.9 + 24i along c.", "The remaining notes are on the crystal's structure and ground state.", "Learned potentials relaxed some other structures of this formula and put them higher, and DFT didn't calculate them, so one may still be lower."]}, "run_times": {"this_property": ["r²SCAN single point with independent-particle optics (12 atoms, 245 k-points, 165 bands, k·p interpolation between the k-points): 2.1 min on 4 vCPUs (AMD EPYC)."]}}